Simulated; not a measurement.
{"title": "Electromigration: the electrons' wind on dissolved W as it jumps into a vacancy of Nb", "method": "Plane-wave PAW DFT, at 570 eV with a Fermi–Dirac smearing of 0.1 eV and no spin–orbit coupling, in a cell of 64 sites at the cold lattice. r²SCAN relaxed this named jump's ends, from shaken starts, and its path, by a nudged elastic band of five images, and searched its start and top for lower electronic states. Other routes through the crystal weren't searched here. On a spline through that band, and with no further relaxation, 11 images (half of them by symmetry) gave self-consistent Hamiltonians on 5×5×5 k-points, which the program projected on s, p and d orbitals on 2×2×2. The highest energy is that of a parabola through the top three. The wind is from our own script, and not from that program. It sets each Hamiltonian into the infinite crystal, solves for the scattered waves at the Fermi level (broadened by 0.06 eV) to all orders, fills them as a current would with one relaxation time for all, and sums their work on the atom and its yielding neighbours. Between images it interpolates the Hamiltonians by a cubic, and takes more points of that wherever the force peaks. PBEsol, RPBE and LAK take the same path, scaled to each one's own volume of the crystal, and start from the same spin state. This is a jump in the bulk, whereas atoms in a thin line mostly move along its boundaries and faces. LAK's energies aren't given.", "our tests": "From cells of 64 sites to ones of 108 or 125, r²SCAN's K changed by 1 to 11% for the own atoms of Al, Cu and Mo, by 9 µΩ·cm (over half of a value near zero) for Rh's, and by 40% for Ni in NiAl. From about 100 sites to twice as many, it changed by 7% for that jump and by 4% for one of Al in CuAl2. Twice as many images changed it by 2% or less for Mn in Cu and Nb in Al3Nb, by 3 and 12 µΩ·cm (17% and nearly all, of values near zero) for Ir in IrAl and Rh in RhSi, and by 6 to 48% for Co in Cu, Rh, Ir, W and Co2Si, whose electronic state seems to switch on the way. A band of 11 images changed it by at most 5% in five crooked jumps, and twice the broadening raised Mo's by 11%. On unrelaxed jumps in PBEsol, a rough second route through the program's own linear response gave the force at the top within about 15% in Cu and Al and 35% in Mo. The single relaxation time is untested, and matters most where electrons and holes nearly cancel.", "lab check": "This method missed its lab check. Against 14 firmly measured effective charges times resistivities, nearly all in noble or simple metals, the main method had the wrong sign in 1 (sodium, whose cold cell distorted), and erred by a factor of 1.7 on average, with a wrong sign counted as tenfold. Against 14 less certain ones it had the wrong sign in 4, and the factor was 3.3. In transition metals its sign was wrong in 3 of 4. Most measurements include the direct force, and laboratories differ severalfold. We found none for Ru, Mo, Rh, Ir, W or a compound.", "host": {"formula": "Nb", "structure": "bcc", "space group": "Im-3m (229)", "a, b and c in r²SCAN, Å": [3.304, 3.304, 3.304]}, "jump": {"sites": "from the Nb site to another", "length, Å": 2.86, "in units of a, b and c": [0.5, 0.5, 0.5]}, "result": {"about": "K is the current's work over the whole jump, divided by the jump's length, the charge e and the current density. It's negative where the atom is pushed along the electrons' flow, towards the anode, and K over the metal's resistivity is the wind's part of this jump's effective charge Z*. The field's direct force isn't in it. An element's measured Z* combines all the jumps that carry it through the crystal, and a solute's also has the flow of vacancies around it.", "the wind's coefficient K, in µΩ·cm, for a current along the jump": {"r²SCAN": 109, "PBEsol": 100, "RPBE": 109, "LAK": 121}, "K with the Fermi level 0.05 eV lower and higher, in r²SCAN": [102, 115], "direction": "As calculated, with the current along the jump, the wind pushes it against the electrons' flow in each method, and their range is 19% of their mean. K's real sign may be the opposite, since this method often had the wrong sign against the few, uncertain measurements in transition metals.", "the size of its mean force at 10 MA/cm², in r²SCAN, eV/µm": 0.11, "the highest energy over the start, with no current, eV": {"r²SCAN": 1.16, "PBEsol": 1.13, "RPBE": 1.06}, "rates": {"about": "The common logarithm of (kT/h) exp(−E/kT), per second, for this jump once the vacancy is there, with the highest energy as E. The prefactor is assumed, so it may be a power of ten or two off. In our tests, larger cells changed such barriers by up to 7%, or by up to about 2.5 powers of ten at 105 °C.", "105 °C": {"r²SCAN": -2.6, "PBEsol": -2.2, "RPBE": -1.2}, "400 °C": {"r²SCAN": 4.5, "PBEsol": 4.7, "RPBE": 5.2}}}, "along the path, in r²SCAN": {"the atom's progress along the jump at each image, Å": [-0.02, 0.18, 0.44, 0.78, 1.12, 1.43, 1.74, 2.08, 2.42, 2.68, 2.88], "energy at each image, eV": [0.0, 0.1, 0.39, 0.81, 1.08, 1.16, 1.08, 0.81, 0.39, 0.1, 0.0], "K in each stretch between images, µΩ·cm": [-10, 5, 50, 156, 281, 279, 156, 50, 5, -10], "its nearest atoms in r²SCAN, Å": {"at the start": ["2 Nb at 2.81", "1 Nb at 2.82", "3 Nb at 2.83", "1 Nb at 2.85", "3 Nb at 3.18", "3 Nb at 3.29"], "at the top": ["4 Nb at 2.76", "2 Nb at 2.77"]}, "the whole defect's resistivity, µΩ·cm per at.%": {"by our script, with Ziman's formula, along the jump": {"at the start": 6.42, "at the middle image": 9.07}, "at the start, as a mean over directions": {"by that formula": 6.27, "by the program's own solver, in r²SCAN": 6.24}}}, "series": ["The electrons' wind on dissolved W in conductors for wiring", "The electrons' wind on atoms that jump 2.86 Å into a vacancy of Nb"], "structures, in r²SCAN": {"crystal": {"primitive vectors, Å": [[-1.6522, 1.6522, 1.6522], [1.6522, -1.6522, 1.6522], [1.6522, 1.6522, -1.6522]], "atoms, Å": ["Nb 0 0 0"], "supercell, in primitive vectors": [[4, 0, 0], [0, 4, 0], [0, 0, 4]]}, "the jump's two sites, Å": [[0.0, 0.0, 0.0], [1.6522, 1.6522, 1.6522]], "the atom and its nearest at the start, from its first site": ["W -0.01 -0.012 -0.009", "Nb -1.634 -1.634 1.615", "Nb 1.615 -1.634 -1.635", "Nb -1.634 1.613 -1.636", "Nb 1.613 -1.666 1.613", "Nb 1.612 1.612 -1.668", "Nb -1.669 1.612 1.611", "Nb -1.658 -1.658 -1.657", "Nb 3.165 0.116 0.119", "Nb 0.115 0.114 3.166", "Nb 0.113 3.168 0.115", "Nb -3.296 -0.017 -0.019", "Nb -0.015 -3.299 -0.017", "Nb -0.019 -0.018 -3.3", "Nb 0.076 3.247 3.246", "Nb 3.248 3.248 0.079", "Nb 3.249 0.078 3.25"], "the atom and its nearest at the top, from its first site": ["W 0.826 0.826 0.826", "Nb 1.633 -1.689 1.633", "Nb 3.343 0.021 0.022", "Nb -1.69 1.631 1.63", "Nb 0.019 3.342 0.019", "Nb 1.631 1.632 -1.694", "Nb 0.021 0.02 3.346", "Nb -1.562 -1.562 1.598", "Nb 3.214 3.214 0.054", "Nb 0.052 3.214 3.214", "Nb 1.6 -1.562 -1.562", "Nb -1.564 1.599 -1.565", "Nb 3.216 0.053 3.217", "Nb 3.227 3.228 3.22", "Nb -1.574 -1.575 -1.568", "Nb 1.634 4.98 1.636", "Nb 1.638 1.638 4.98", "Nb 0.018 -3.328 0.016", "Nb 0.014 0.015 -3.327", "Nb -3.33 0.016 0.014", "Nb 4.983 1.636 1.638"]}, "run_times": ["r²SCAN relaxation of the perfect crystal (1 atoms): 4 s on 8 vCPUs (AMD EPYC).", "r²SCAN relaxations and nudged elastic band in the DFT code (63 atoms): 2,771 s on 16 vCPUs (AMD EPYC).", "r²SCAN single points along a jump, with their models in local orbitals, in the DFT code (63 atoms): 944 s on 16 vCPUs (AMD EPYC).", "PBEsol stresses of the perfect crystal, for its volume, in the DFT code (1 atoms): 7 s on 8 vCPUs (AMD EPYC).", "PBEsol single points along a jump, with their models in local orbitals, in the DFT code (63 atoms): 484 s on 16 vCPUs (AMD EPYC 9R45).", "RPBE stresses of the perfect crystal, for its volume, in the DFT code (1 atoms): 7 s on 8 vCPUs (AMD EPYC).", "RPBE single points along a jump, with their models in local orbitals, in the DFT code (63 atoms): 1,458 s on 16 vCPUs (Intel Xeon).", "LAK stresses of the perfect crystal, for its volume, in the DFT code (1 atoms): 10 s on 8 vCPUs (AMD EPYC).", "LAK single points along a jump, with their models in local orbitals, in the DFT code (63 atoms): 832 s on 16 vCPUs (AMD EPYC).", "r²SCAN residual resistivity in the DFT code (63 atoms): 132 s on 16 vCPUs (AMD EPYC)."]}